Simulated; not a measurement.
{"formula": "NbPdPtAl", "space_group": "P4mm", "property": "relaxed structure and formation energy", "method": {"name": "r²SCAN", "program": "our DFT code", "known_error": "On alloys and other crystals with few anions or none in our tests, it missed measured formation enthalpies by 0.05 eV per atom and volumes by 1.5% on average. Its competing phases and elements may have used any of our builds. Put on one zero, their energies agreed within 0.13 meV per atom in nine of ten, but about one magnetic run in fifty ended in another state."}, "notes": ["A learned potential took the relaxation's first steps, and DFT finished it. No distortion of lower symmetry was looked for, except any that an order of spins or orbitals brings, so the crystal may be unstable against one.", "The values with spin–orbit coupling rest on a further run, with no atom moved. All the others leave it out. In our tests on six compounds, our DFT code and VASP differed by 0.01 eV per atom on average in the coupling's effect on the formation energy.", "The hull is built from a list of measured and predicted phases of these elements, in the same method. Most of those were relaxed by a learned potential and then loosely by DFT, which in a few left the potential's cell as it was.", "In our tests the cohesive energies of 22 transition metals missed by 0.4 eV per atom on average, and a compound carries its elements' errors in proportion.", "The states at the Fermi level are averaged over about 0.1 eV.", "The formation energy is relative to bcc Nb, fcc Pd (ferromagnetic in r²SCAN, unlike the real metal; the moments lower that metal by about 10 meV per Pd atom), fcc Pt and fcc Al.", "Our list of phases has no other structure of this formula, so none was compared."], "structure": {"cell": {"a": 2.871, "c": 7.351}, "sites": [["Nb", "1a", 0, 0, 0], ["Pd", "1b", 0.5, 0.5, 0.2814], ["Pt", "1b", 0.5, 0.5, 0.7208], ["Al", "1a", 0, 0, 0.4976]], "relaxed_in": "r²SCAN", "before_relaxation": {"source": "a calculated one from the Alexandria database", "space_group": "P4mm", "cell": {"a": 2.899, "c": 7.378}, "sites": [["Nb", "1a", 0, 0, 0], ["Pd", "1b", 0.5, 0.5, 0.2799], ["Pt", "1b", 0.5, 0.5, 0.7225], ["Al", "1a", 0, 0, 0.4977]]}}, "values": {"formation_energy_eV_per_atom": -0.753, "energy_above_hull_meV_per_atom": 65, "cohesive_energy_eV_per_atom": 5.7, "band_gap_eV": 0.0, "states_at_fermi_level_per_eV_per_atom": 0.56, "unenhanced_sommerfeld_coefficient_mJ_per_K2_per_mol_of_atoms": 1.32, "density_g_per_cm3": 11.55, "volume_Å3_per_atom": 15.15, "magnetic_order": "none", "formation_energy_with_spin_orbit_eV_per_atom": -0.742, "band_gap_with_spin_orbit_eV": 0.0, "states_at_fermi_level_with_spin_orbit_per_eV_per_atom": 0.57, "dimensions_of_bonding": 3, "is_polar": true, "nearest_neighbours_Å": {"Pd–Al": 2.58, "Pt–Al": 2.61, "Nb–Nb": 2.87}, "neighbours": {"Nb": "4 Nb at 2.87 Å, 4 Pt at 2.89 Å and 4 Pd at 2.90 Å [cuboctahedron]", "Pd": "4 Al at 2.58 Å, 4 Pd at 2.87 Å and 4 Nb at 2.90 Å", "Pt": "4 Al at 2.61 Å, 4 Pt at 2.87 Å and 4 Nb at 2.89 Å", "Al": "4 Pd at 2.58 Å, 4 Pt at 2.61 Å and 4 Al at 2.87 Å [distorted cuboctahedron]"}, "shortest_distances_of_other_pairs_Å": {"Pd–Pt": 3.23, "Nb–Al": 3.66}, "lowest_mixture_of_other_formulas": [{"formula": "PdAl", "space_group": "P2_13", "share_of_atoms": 0.5, "formation_energy_eV_per_atom": -0.926, "structure_is_from": "the Materials Project"}, {"formula": "NbPt", "space_group": "P4/mmm", "share_of_atoms": 0.5, "formation_energy_eV_per_atom": -0.71, "structure_is_by_analogy": true}], "energy_above_that_mixture_meV_per_atom": 65}, "notes_on_the_results": {"notes": ["No lower state came from starting with parallel or opposed spins."]}, "run_times": {"relaxation_and_ground_state": ["The learned potential PET-MAD, first guess at the structure, which DFT may not use (4 atoms): 16 s on 4 vCPUs (AMD EPYC).", "Our DFT code, r²SCAN single point, 9 runs: from 7 s (4 atoms, 144 k-points, spin-polarised) to 19 s (8 atoms, 288 k-points, spin-polarised, light settings) on 4 vCPUs (AMD EPYC), summing to 1.8 min.", "Our DFT code, r²SCAN relaxation (4 atoms, 588 k-points, 5 steps): 10 s on 4 vCPUs (AMD EPYC).", "Our DFT code, r²SCAN relaxation (4 atoms, 3,468 k-points, 6 steps): 14 s on 16 vCPUs (AMD EPYC).", "Our DFT code, r²SCAN single point with band energies (4 atoms, 726 k-points, bands at 329 k-points): 11 s on 4 vCPUs (AMD EPYC).", "Our DFT code, r²SCAN single point with density of states (4 atoms, 2,250 k-points): 17 s on 4 vCPUs (AMD EPYC).", "Our DFT code, r²SCAN+SOC single point with density of states (4 atoms, 2,250 k-points): 17 s on 16 vCPUs (AMD EPYC).", "Together these used 19 vCPU-minutes."]}}